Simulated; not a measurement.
{"subject": "A step of wet etching: the Si–N bond of Si(NH₂)(OH)₂–NHSiH₃, attacked in water by HF₂⁻ with NH₄⁺, with 3 further water molecules", "context": "The cluster is a free molecule that stands for one site of silicon nitride, with no lattice to hold it. The etchant is met in buffered HF. Clusters and etchants are crossed systematically, so this needn't be a workable etch, and one step's rate isn't a film's etch rate.", "cluster_smiles": "N[Si:1](O)(O)[NH:2][SiH3]", "etchant_smiles": "[F-:3].F.[NH4+]", "numbered_atoms": "1 is the centre, 2 leaves it, and 3 or an atom like it attacks. Protons on N, O, S and halogens are free to move, so the names are of the starting forms.", "total_charge": 0, "method": {"search": "A learned potential (OrbMol-v2), with a correction for the solvent that we fitted to DFT, searched at random for the complexes, intermediates and saddles, with protons passing directly or by way of the other molecules. It kept only paths on which the named etchant breaks the named bond, though a water may bind the centre too, and which leave the cluster's other bonds whole. So an attack by another of the molecules, on another bond or on a capping group may be faster. Most of that search ran on a quicker network that we taught to copy the potential, which then refined the lowest. All structures are closed shells, so no path by way of radicals, or of the solid's own electrons and holes, was searched.", "structures_and_vibrations": "B3LYP-D4 in PySCF, in a C-PCM continuum of water with SMD's radii (but at least 2 Å for metals), then converged the lowest candidates, followed each saddle downhill to both its ends by relaxations in short steps, and gave the vibrations, by differences of its forces. Its basis is def2-SVP on H to F, and def2-TZVP on heavier atoms without the main groups' f functions, with diffuse functions on N, chalcogens and halogens. Every structure, vibration and energy here is from DFT or beyond. ", "energies": "Final energies are single points by PySCF, in the def2-TZVPD basis with density fitting, in SMD's continuum of water at 25 °C, with SMD18's radii for Br and I and at least 2 Å for each metal. Elements past Kr have def2's scalar-relativistic core potentials, and there is no other relativity, no spin–orbit coupling and no counterpoise correction. The second continuum is C-PCM, with 1.2 times the van der Waals radii (1.32 Å for H, and at least 2.4 Å for metals) and no surface tensions. The values in a vacuum are on the same structures. There most ions with two or more negative charges don't bind their last electrons, which only the basis holds in. CCSD(T) is a composite estimate of its basis limit in a vacuum, with ωB97M-V's solvation energy added: Hartree–Fock in quadruple zeta, MP2's correlation extrapolated from triple and quadruple zeta (both by PySCF), and Psi4's DLPNO-CCSD(T) less its local MP2 in triple zeta, with its normal cut-offs, but for a tight one on pairs and looser ones on triples. The bases are jun-cc-pV(n+d)Z for H, B to F and Al to Cl, cc-pwCVnZ for the d block, and aug-cc-pwCVnZ less its highest diffuse shell for the heavier p block, with core potentials from Cu on. The d block's outer cores and the heavier p block's d shells are correlated, and other cores are frozen. On 14 small reactions of ours, the local approximation was 0.014 eV (0.6% of their mean size) from canonical CCSD(T) on average, and at most 0.04 eV (3%), and bound every complex a little too weakly.", "charges_and_bond_orders": "Charges, Wiberg's bond orders (both in intrinsic atomic orbitals) and frontier levels are ωB97M-V's in SMD. Atoms are numbered by their lines in that point's own structure, and angles are in degrees.", "free_energies": "A free energy adds to each method's energy the zero-point and thermal terms of a rigid rotor and harmonic oscillator, with Grimme's free-rotor entropy for soft modes, at 1 mol/L. Each state is the lowest arrangement that was found for it, with no symmetry number or entropy of conformers, so values are for one bond. Changes of conformer and of hydrogen bonds, the moves of protons away from an intermediate's centre or within the reactants' and products' complexes, and a metal's uptake of water are all taken to be fast.", "barriers_and_rates": "The barrier is the largest rise in free energy along the path, from the separate reactants, their complex, or any intermediate that is reached before that rise's top. B3LYP-D4, with estimated thermal terms, judges which minima off the path are so reached. But where such a minimum seemed deep enough to raise the barrier, and its way in lay within about 30 kJ/mol of that top, ωB97M-V at 25 °C settles it for all methods. Every method's barrier is along the path that is lowest by ωB97M-V, which needn't be its own lowest. Rates are Eyring's, with no tunnelling or recrossing. The continuum is that of pure water at 25 °C at every temperature, which is a rough stand-in for a hot or concentrated bath, and its own entropy is counted in the energy. Bringing molecules together costs a gas's entropy here, so a barrier from the separate reactants probably grows too fast with temperature, by roughly 15 kJ/mol in 100 K, and these rates give no reliable activation energy."}, "known_errors": "These calculations missed their check against measurements, in every method. On 31 measured rates of molecules in water, ωB97M-V's barriers are 13 kJ/mol (17%) off on average, which is over a hundredfold in rate. It orders 49 of 53 clearly different pairs of molecules' rates rightly, but its differences are about as far off as the measured ones are large. Against 19 etch rates of Si, Ge and their compounds, each taken as one site's barrier, it's 27 kJ/mol (30%) off, and orders only 16 of 21 clear pairs rightly, so it doesn't predict selectivities. Its 22 activation energies are 30 kJ/mol (51%) too low on average. No molecule tested an oxidation, fluoride's attack on Si, or any bond of Si or Ge but Si–O, and nothing tested HfO₂, ZrO₂, a low-k film or any III–V compound but AlN. For Si–N bonds, ωB97M-V's barriers are 38 kJ/mol (40%) too low on average against six etch rates of silicon nitride, and they wrongly make it faster than silica in dilute HF. In our own tests, three new searches in place of the one, with an earlier and less thorough way of following them up, moved 102 barriers by 4 kJ/mol (6%) on average, 13 of them by over 10, and by at most 26. Converging and vibrating the structures again in a triple-zeta basis on every atom moved 21 smaller cases' barriers by 1.2 kJ/mol (1.4%) on average, and by at most 4. The forces leave out the grid's response. Adding it, on a finer grid, moved 34 structures' free energies by 0.3 kJ/mol on average (0.4% of a typical barrier), and by at most 3.", "separate_reactants": {"about": "The zero of every level is the cluster alone at 1 mol/L, and the etchant together with its waters at 1 mol/L, each in the continuum. That leaves out the coming together of HF₂⁻ and NH₄⁺ from a dilute bath, whose free energy is +11 kJ/mol by ωB97M-V at 1 mol/L, from three waters round each.", "cluster": {"centre": "Si2", "centre's_charge": 1.86, "centre's_neighbours": [{"atoms": "Si2–N5", "group": "NH(Si), which leaves", "length_ang": 1.712, "bond_order": 0.77, "charge": -1.21, "hydrogen_bonds_accepted": 0}, {"atoms": "Si2–N1", "group": "NH₂", "length_ang": 1.702, "bond_order": 0.82, "charge": -1.06, "hydrogen_bonds_accepted": 0, "angle_from_the_leaving_atom": 106}, {"atoms": "Si2–O3", "group": "OH", "length_ang": 1.654, "bond_order": 0.73, "charge": -0.92, "hydrogen_bonds_accepted": 0, "angle_from_the_leaving_atom": 109}, {"atoms": "Si2–O4", "group": "OH", "length_ang": 1.652, "bond_order": 0.73, "charge": -0.92, "hydrogen_bonds_accepted": 0, "angle_from_the_leaving_atom": 116}], "highest_filled_eV": -9.801, "lowest_empty_eV": 0.714}, "etchant_with_its_waters": {"molecules": "HF₂⁻ + NH₄⁺ + 3 H₂O", "highest_filled_eV": -11.541}}, "mechanism": "associative: the centre takes a new group, and the bond breaks afterwards", "lowest_path_found": [{"point": "the reactants' complex", "molecules": "Si₂H₉N₂O₂⁺ + 2 F⁻ + NH₄⁺ + 3 H₂O", "free_energy_at_25_C_kJ_per_mol": {"ωB97M-V": -0.3, "PBE0-D3(BJ)": -10.0, "r²SCAN-D4": -14.7, "LC-ωPBE-D3(BJ)": -4.4, "ωB97M-V in C-PCM": 4.9}, "energy_without_thermal_terms_by_ωB97M-V_kJ_per_mol": -73.6, "centre": "Si2", "centre's_charge": 1.88, "centre's_neighbours": [{"atoms": "Si2–N5", "group": "NH(Si), which leaves", "length_ang": 1.696, "bond_order": 0.81, "charge": -1.21, "hydrogen_bonds_accepted": 0}, {"atoms": "Si2–N1", "group": "NH₃", "length_ang": 1.832, "bond_order": 0.54, "charge": -0.82, "hydrogen_bonds_accepted": 0, "angle_from_the_leaving_atom": 109}, {"atoms": "Si2–O3", "group": "OH", "length_ang": 1.608, "bond_order": 0.83, "charge": -0.95, "hydrogen_bonds_accepted": 0, "angle_from_the_leaving_atom": 111}, {"atoms": "Si2–O4", "group": "OH", "length_ang": 1.619, "bond_order": 0.81, "charge": -0.93, "hydrogen_bonds_accepted": 0, "angle_from_the_leaving_atom": 110}]}, {"point": "saddle 1", "what": "Between the two ends of its descents, Si2–F8 forms.", "unstable_mode_per_cm": "91i", "that_mode_mostly_changes": ["Si2–F8"], "free_energy_at_25_C_kJ_per_mol": {"ωB97M-V": 23.8, "PBE0-D3(BJ)": 23.4, "r²SCAN-D4": 14.7, "LC-ωPBE-D3(BJ)": 21.6, "ωB97M-V in C-PCM": 33.2}, "energy_without_thermal_terms_by_ωB97M-V_kJ_per_mol": -46.7, "centre": "Si2", "centre's_charge": 1.87, "centre's_neighbours": [{"atoms": "Si2–N5", "group": "NH(Si), which leaves", "length_ang": 1.699, "bond_order": 0.8, "charge": -1.2, "hydrogen_bonds_accepted": 0}, {"atoms": "Si2–N1", "group": "NH₃", "length_ang": 1.848, "bond_order": 0.54, "charge": -0.79, "hydrogen_bonds_accepted": 0, "angle_from_the_leaving_atom": 102}, {"atoms": "Si2–O3", "group": "OH", "length_ang": 1.633, "bond_order": 0.78, "charge": -0.92, "hydrogen_bonds_accepted": 0, "angle_from_the_leaving_atom": 118}, {"atoms": "Si2–O4", "group": "OH", "length_ang": 1.619, "bond_order": 0.8, "charge": -0.94, "hydrogen_bonds_accepted": 0, "angle_from_the_leaving_atom": 119}, {"atoms": "Si2–F8", "group": "F", "length_ang": 2.621, "bond_order": 0.08, "charge": -0.67, "hydrogen_bonds_accepted": 2, "angle_from_the_leaving_atom": 79}]}, {"point": "intermediate 1", "what": "an adduct", "molecules": "Si₂H₉N₂O₂F + F⁻ + NH₄⁺ + 3 H₂O", "free_energy_at_25_C_kJ_per_mol": {"ωB97M-V": -30.9, "PBE0-D3(BJ)": -27.8, "r²SCAN-D4": -38.1, "LC-ωPBE-D3(BJ)": -26.9, "ωB97M-V in C-PCM": -29.6}, "energy_without_thermal_terms_by_ωB97M-V_kJ_per_mol": -114.1, "centre": "Si2", "centre's_charge": 1.84, "centre's_neighbours": [{"atoms": "Si2–N5", "group": "NH(Si), which leaves", "length_ang": 1.731, "bond_order": 0.76, "charge": -1.19, "hydrogen_bonds_accepted": 0}, {"atoms": "Si2–N1", "group": "NH₃", "length_ang": 1.982, "bond_order": 0.43, "charge": -0.77, "hydrogen_bonds_accepted": 0, "angle_from_the_leaving_atom": 90}, {"atoms": "Si2–O3", "group": "OH", "length_ang": 1.689, "bond_order": 0.67, "charge": -0.89, "hydrogen_bonds_accepted": 1, "angle_from_the_leaving_atom": 122}, {"atoms": "Si2–O4", "group": "OH", "length_ang": 1.662, "bond_order": 0.72, "charge": -0.91, "hydrogen_bonds_accepted": 1, "angle_from_the_leaving_atom": 121}, {"atoms": "Si2–F8", "group": "F", "length_ang": 1.72, "bond_order": 0.48, "charge": -0.64, "hydrogen_bonds_accepted": 0, "angle_from_the_leaving_atom": 90}]}, {"point": "saddle 2", "what": "Between the two ends of its descents, H17 moves from O11 to N5.", "unstable_mode_per_cm": "979i", "that_mode_mostly_changes": ["O11–H17", "N5–H17"], "free_energy_at_25_C_kJ_per_mol": {"ωB97M-V": 21.5, "PBE0-D3(BJ)": 15.3, "r²SCAN-D4": 0.3, "LC-ωPBE-D3(BJ)": 18.7, "ωB97M-V in C-PCM": 28.6}, "energy_without_thermal_terms_by_ωB97M-V_kJ_per_mol": -54.6, "centre": "Si2", "centre's_charge": 1.87, "centre's_neighbours": [{"atoms": "Si2–N5", "group": "NH₂(Si), which leaves", "length_ang": 1.893, "bond_order": 0.54, "charge": -1.04, "hydrogen_bonds_accepted": 0}, {"atoms": "Si2–N1", "group": "NH₃", "length_ang": 1.968, "bond_order": 0.43, "charge": -0.76, "hydrogen_bonds_accepted": 0, "angle_from_the_leaving_atom": 175}, {"atoms": "Si2–O3", "group": "OH", "length_ang": 1.656, "bond_order": 0.74, "charge": -0.94, "hydrogen_bonds_accepted": 0, "angle_from_the_leaving_atom": 95}, {"atoms": "Si2–O4", "group": "OH", "length_ang": 1.65, "bond_order": 0.76, "charge": -0.95, "hydrogen_bonds_accepted": 0, "angle_from_the_leaving_atom": 96}, {"atoms": "Si2–F8", "group": "F", "length_ang": 1.655, "bond_order": 0.56, "charge": -0.6, "hydrogen_bonds_accepted": 0, "angle_from_the_leaving_atom": 90}], "other_changing_bonds": [{"atoms": "N5–H17", "length_ang": 1.249, "bond_order": 0.47}, {"atoms": "O11–H17", "length_ang": 1.268, "bond_order": 0.38}]}, {"point": "intermediate 2", "what": "an adduct", "molecules": "Si₂H₁₀N₂O₂F⁺ + F⁻ + NH₃ + 3 H₂O", "free_energy_at_25_C_kJ_per_mol": {"ωB97M-V": -7.5, "PBE0-D3(BJ)": -4.1, "r²SCAN-D4": -15.8, "LC-ωPBE-D3(BJ)": -5.0, "ωB97M-V in C-PCM": 0.1}, "energy_without_thermal_terms_by_ωB97M-V_kJ_per_mol": -85.0, "centre": "Si2", "centre's_charge": 1.89, "centre's_neighbours": [{"atoms": "Si2–N5", "group": "NH₂(Si), which leaves", "length_ang": 1.979, "bond_order": 0.45, "charge": -0.93, "hydrogen_bonds_accepted": 0}, {"atoms": "Si2–N1", "group": "NH₃", "length_ang": 1.929, "bond_order": 0.46, "charge": -0.76, "hydrogen_bonds_accepted": 0, "angle_from_the_leaving_atom": 174}, {"atoms": "Si2–O3", "group": "OH", "length_ang": 1.635, "bond_order": 0.78, "charge": -0.94, "hydrogen_bonds_accepted": 0, "angle_from_the_leaving_atom": 94}, {"atoms": "Si2–O4", "group": "OH", "length_ang": 1.638, "bond_order": 0.77, "charge": -0.95, "hydrogen_bonds_accepted": 0, "angle_from_the_leaving_atom": 92}, {"atoms": "Si2–F8", "group": "F", "length_ang": 1.644, "bond_order": 0.57, "charge": -0.6, "hydrogen_bonds_accepted": 0, "angle_from_the_leaving_atom": 87}]}, {"point": "saddle 3", "what": "Between the two ends of its descents, H25 moves from O3 to N9.", "unstable_mode_per_cm": "722i", "that_mode_mostly_changes": ["O3–H25", "N9–H25"], "free_energy_at_25_C_kJ_per_mol": {"ωB97M-V": 9.0, "PBE0-D3(BJ)": 5.0, "r²SCAN-D4": -8.2, "LC-ωPBE-D3(BJ)": 5.6, "ωB97M-V in C-PCM": 18.6}, "energy_without_thermal_terms_by_ωB97M-V_kJ_per_mol": -62.6, "centre": "Si2", "centre's_charge": 1.86, "centre's_neighbours": [{"atoms": "Si2–N5", "group": "NH₂(Si), which leaves", "length_ang": 1.988, "bond_order": 0.44, "charge": -0.94, "hydrogen_bonds_accepted": 0}, {"atoms": "Si2–N1", "group": "NH₃", "length_ang": 1.97, "bond_order": 0.43, "charge": -0.76, "hydrogen_bonds_accepted": 0, "angle_from_the_leaving_atom": 173}, {"atoms": "Si2–O3", "group": "O", "length_ang": 1.609, "bond_order": 0.86, "charge": -1.0, "hydrogen_bonds_accepted": 2, "angle_from_the_leaving_atom": 92}, {"atoms": "Si2–O4", "group": "OH", "length_ang": 1.642, "bond_order": 0.77, "charge": -0.96, "hydrogen_bonds_accepted": 0, "angle_from_the_leaving_atom": 92}, {"atoms": "Si2–F8", "group": "F", "length_ang": 1.654, "bond_order": 0.55, "charge": -0.6, "hydrogen_bonds_accepted": 0, "angle_from_the_leaving_atom": 87}], "other_changing_bonds": [{"atoms": "O3–H25", "length_ang": 1.246, "bond_order": 0.38}, {"atoms": "N9–H25", "length_ang": 1.25, "bond_order": 0.47}]}, {"point": "intermediate 3", "what": "an adduct", "molecules": "Si₂H₉N₂O₂F + F⁻ + NH₄⁺ + 3 H₂O", "free_energy_at_25_C_kJ_per_mol": {"ωB97M-V": 4.0, "PBE0-D3(BJ)": 4.0, "r²SCAN-D4": -10.4, "LC-ωPBE-D3(BJ)": 4.7, "ωB97M-V in C-PCM": 16.0}, "energy_without_thermal_terms_by_ωB97M-V_kJ_per_mol": -80.5, "centre": "Si2", "centre's_charge": 1.85, "centre's_neighbours": [{"atoms": "Si2–N5", "group": "NH₂(Si), which leaves", "length_ang": 2.032, "bond_order": 0.4, "charge": -0.94, "hydrogen_bonds_accepted": 0}, {"atoms": "Si2–N1", "group": "NH₃", "length_ang": 1.964, "bond_order": 0.43, "charge": -0.76, "hydrogen_bonds_accepted": 0, "angle_from_the_leaving_atom": 170}, {"atoms": "Si2–O3", "group": "O", "length_ang": 1.589, "bond_order": 0.95, "charge": -1.09, "hydrogen_bonds_accepted": 2, "angle_from_the_leaving_atom": 94}, {"atoms": "Si2–O4", "group": "OH", "length_ang": 1.656, "bond_order": 0.73, "charge": -0.95, "hydrogen_bonds_accepted": 0, "angle_from_the_leaving_atom": 90}, {"atoms": "Si2–F8", "group": "F", "length_ang": 1.654, "bond_order": 0.55, "charge": -0.6, "hydrogen_bonds_accepted": 0, "angle_from_the_leaving_atom": 86}]}, {"point": "saddle 4", "what": "Between the two ends of its descents, Si2–N5 breaks.", "unstable_mode_per_cm": "148i", "that_mode_mostly_changes": ["Si2–N5"], "free_energy_at_25_C_kJ_per_mol": {"ωB97M-V": 8.1, "PBE0-D3(BJ)": 10.1, "r²SCAN-D4": -5.5, "LC-ωPBE-D3(BJ)": 13.1, "ωB97M-V in C-PCM": 19.2}, "energy_without_thermal_terms_by_ωB97M-V_kJ_per_mol": -70.3, "centre": "Si2", "centre's_charge": 1.88, "centre's_neighbours": [{"atoms": "Si2–N5", "group": "NH₂(Si), which leaves", "length_ang": 2.448, "bond_order": 0.21, "charge": -0.97, "hydrogen_bonds_accepted": 0}, {"atoms": "Si2–N1", "group": "NH₃", "length_ang": 1.907, "bond_order": 0.47, "charge": -0.77, "hydrogen_bonds_accepted": 0, "angle_from_the_leaving_atom": 170}, {"atoms": "Si2–O3", "group": "O", "length_ang": 1.572, "bond_order": 1.01, "charge": -1.08, "hydrogen_bonds_accepted": 2, "angle_from_the_leaving_atom": 89}, {"atoms": "Si2–O4", "group": "OH", "length_ang": 1.63, "bond_order": 0.77, "charge": -0.95, "hydrogen_bonds_accepted": 0, "angle_from_the_leaving_atom": 84}, {"atoms": "Si2–F8", "group": "F", "length_ang": 1.631, "bond_order": 0.58, "charge": -0.59, "hydrogen_bonds_accepted": 0, "angle_from_the_leaving_atom": 81}]}, {"point": "the products' complex", "molecules": "SiH₆NO₃F + SiH₅N + F⁻ + NH₄⁺ + 2 H₂O", "free_energy_at_25_C_kJ_per_mol": {"ωB97M-V": -57.0, "PBE0-D3(BJ)": -54.9, "r²SCAN-D4": -66.3, "LC-ωPBE-D3(BJ)": -54.4, "ωB97M-V in C-PCM": -54.9}, "energy_without_thermal_terms_by_ωB97M-V_kJ_per_mol": -139.2, "centre": "Si2", "centre's_charge": 1.89, "centre's_neighbours": [{"atoms": "Si2–N5", "group": "NH₂(Si), which leaves", "length_ang": 4.228, "bond_order": 0, "charge": -1.02, "hydrogen_bonds_accepted": 1}, {"atoms": "Si2–N1", "group": "NH₃", "length_ang": 1.969, "bond_order": 0.41, "charge": -0.76, "hydrogen_bonds_accepted": 0}, {"atoms": "Si2–O3", "group": "OH", "length_ang": 1.667, "bond_order": 0.7, "charge": -0.93, "hydrogen_bonds_accepted": 1}, {"atoms": "Si2–O4", "group": "OH", "length_ang": 1.674, "bond_order": 0.7, "charge": -0.93, "hydrogen_bonds_accepted": 0}, {"atoms": "Si2–F7", "group": "F", "length_ang": 1.711, "bond_order": 0.51, "charge": -0.65, "hydrogen_bonds_accepted": 0}, {"atoms": "Si2–O10", "group": "OH", "length_ang": 1.661, "bond_order": 0.71, "charge": -0.93, "hydrogen_bonds_accepted": 1}]}], "another_path": {"mechanism": "associative: the centre takes a new group, and the bond breaks afterwards", "points": ["the reactants' complex", "saddle 1", "intermediate 1", {"point": "saddle 5", "what": "Between the two ends of its descents, Si2–F8 forms.", "unstable_mode_per_cm": "53i", "that_mode_mostly_changes": ["Si2–F8"], "free_energy_at_25_C_kJ_per_mol": {"ωB97M-V": 21.9, "PBE0-D3(BJ)": 31.4, "r²SCAN-D4": 18.3, "LC-ωPBE-D3(BJ)": 26.2, "ωB97M-V in C-PCM": 35.5}, "energy_without_thermal_terms_by_ωB97M-V_kJ_per_mol": -48.3, "centre": "Si2", "centre's_charge": 1.85, "centre's_neighbours": [{"atoms": "Si2–N5", "group": "NH(Si), which leaves", "length_ang": 1.76, "bond_order": 0.73, "charge": -1.18, "hydrogen_bonds_accepted": 0}, {"atoms": "Si2–N1", "group": "NH₃", "length_ang": 1.958, "bond_order": 0.45, "charge": -0.74, "hydrogen_bonds_accepted": 0, "angle_from_the_leaving_atom": 163}, {"atoms": "Si2–O3", "group": "OH", "length_ang": 1.687, "bond_order": 0.66, "charge": -0.89, "hydrogen_bonds_accepted": 1, "angle_from_the_leaving_atom": 105}, {"atoms": "Si2–O4", "group": "OH", "length_ang": 1.714, "bond_order": 0.62, "charge": -0.91, "hydrogen_bonds_accepted": 1, "angle_from_the_leaving_atom": 95}, {"atoms": "Si2–F7", "group": "F", "length_ang": 1.701, "bond_order": 0.51, "charge": -0.62, "hydrogen_bonds_accepted": 0, "angle_from_the_leaving_atom": 89}, {"atoms": "Si2–F8", "group": "F", "length_ang": 2.688, "bond_order": 0.08, "charge": -0.69, "hydrogen_bonds_accepted": 2, "angle_from_the_leaving_atom": 91}]}, {"point": "intermediate 4", "what": "an adduct", "molecules": "Si₂H₉N₂O₂F₂⁻ + NH₄⁺ + 3 H₂O", "free_energy_at_25_C_kJ_per_mol": {"ωB97M-V": -14.3, "PBE0-D3(BJ)": -4.2, "r²SCAN-D4": -17.1, "LC-ωPBE-D3(BJ)": -9.4, "ωB97M-V in C-PCM": -11.9}, "energy_without_thermal_terms_by_ωB97M-V_kJ_per_mol": -93.4, "centre": "Si2", "centre's_charge": 1.84, "centre's_neighbours": [{"atoms": "Si2–N5", "group": "NH(Si), which leaves", "length_ang": 1.791, "bond_order": 0.63, "charge": -1.2, "hydrogen_bonds_accepted": 0}, {"atoms": "Si2–N1", "group": "NH₃", "length_ang": 2.022, "bond_order": 0.39, "charge": -0.75, "hydrogen_bonds_accepted": 0, "angle_from_the_leaving_atom": 92}, {"atoms": "Si2–O3", "group": "OH", "length_ang": 1.762, "bond_order": 0.57, "charge": -0.89, "hydrogen_bonds_accepted": 1, "angle_from_the_leaving_atom": 95}, {"atoms": "Si2–O4", "group": "OH", "length_ang": 1.789, "bond_order": 0.52, "charge": -0.86, "hydrogen_bonds_accepted": 2, "angle_from_the_leaving_atom": 91}, {"atoms": "Si2–F7", "group": "F", "length_ang": 1.739, "bond_order": 0.48, "charge": -0.66, "hydrogen_bonds_accepted": 0, "angle_from_the_leaving_atom": 175}, {"atoms": "Si2–F8", "group": "F", "length_ang": 1.734, "bond_order": 0.47, "charge": -0.65, "hydrogen_bonds_accepted": 0, "angle_from_the_leaving_atom": 90}]}, {"point": "saddle 6", "what": "Between the two ends of its descents, H25 moves from N9 to N5.", "unstable_mode_per_cm": "948i", "that_mode_mostly_changes": ["N5–H25", "N9–H25"], "free_energy_at_25_C_kJ_per_mol": {"ωB97M-V": -12.0, "PBE0-D3(BJ)": -5.3, "r²SCAN-D4": -23.0, "LC-ωPBE-D3(BJ)": -10.2, "ωB97M-V in C-PCM": -0.7}, "energy_without_thermal_terms_by_ωB97M-V_kJ_per_mol": -77.5, "centre": "Si2", "centre's_charge": 1.85, "centre's_neighbours": [{"atoms": "Si2–N5", "group": "NH(Si), which leaves", "length_ang": 1.873, "bond_order": 0.55, "charge": -1.07, "hydrogen_bonds_accepted": 1}, {"atoms": "Si2–N1", "group": "NH₃", "length_ang": 1.985, "bond_order": 0.43, "charge": -0.75, "hydrogen_bonds_accepted": 0, "angle_from_the_leaving_atom": 174}, {"atoms": "Si2–O3", "group": "OH", "length_ang": 1.749, "bond_order": 0.57, "charge": -0.9, "hydrogen_bonds_accepted": 1, "angle_from_the_leaving_atom": 95}, {"atoms": "Si2–O4", "group": "OH", "length_ang": 1.741, "bond_order": 0.58, "charge": -0.91, "hydrogen_bonds_accepted": 1, "angle_from_the_leaving_atom": 94}, {"atoms": "Si2–F7", "group": "F", "length_ang": 1.757, "bond_order": 0.45, "charge": -0.61, "hydrogen_bonds_accepted": 1, "angle_from_the_leaving_atom": 90}, {"atoms": "Si2–F8", "group": "F", "length_ang": 1.723, "bond_order": 0.49, "charge": -0.65, "hydrogen_bonds_accepted": 0, "angle_from_the_leaving_atom": 90}], "other_changing_bonds": [{"atoms": "N5–H25", "length_ang": 1.375, "bond_order": 0.36}, {"atoms": "N9–H25", "length_ang": 1.24, "bond_order": 0.5}]}, {"point": "intermediate 5", "what": "an adduct", "molecules": "Si₂H₁₀N₂O₂F₂ + NH₃ + 3 H₂O", "free_energy_at_25_C_kJ_per_mol": {"ωB97M-V": -42.0, "PBE0-D3(BJ)": -28.4, "r²SCAN-D4": -43.8, "LC-ωPBE-D3(BJ)": -37.0, "ωB97M-V in C-PCM": -31.6}, "energy_without_thermal_terms_by_ωB97M-V_kJ_per_mol": -116.7, "centre": "Si2", "centre's_charge": 1.87, "centre's_neighbours": [{"atoms": "Si2–N5", "group": "NH₂(Si), which leaves", "length_ang": 1.979, "bond_order": 0.43, "charge": -0.92, "hydrogen_bonds_accepted": 0}, {"atoms": "Si2–N1", "group": "NH₃", "length_ang": 1.943, "bond_order": 0.45, "charge": -0.75, "hydrogen_bonds_accepted": 0, "angle_from_the_leaving_atom": 174}, {"atoms": "Si2–O3", "group": "OH", "length_ang": 1.723, "bond_order": 0.6, "charge": -0.89, "hydrogen_bonds_accepted": 2, "angle_from_the_leaving_atom": 91}, {"atoms": "Si2–O4", "group": "OH", "length_ang": 1.74, "bond_order": 0.58, "charge": -0.92, "hydrogen_bonds_accepted": 1, "angle_from_the_leaving_atom": 92}, {"atoms": "Si2–F7", "group": "F", "length_ang": 1.725, "bond_order": 0.48, "charge": -0.63, "hydrogen_bonds_accepted": 0, "angle_from_the_leaving_atom": 88}, {"atoms": "Si2–F8", "group": "F", "length_ang": 1.706, "bond_order": 0.5, "charge": -0.65, "hydrogen_bonds_accepted": 0, "angle_from_the_leaving_atom": 88}], "imaginary_modes_counted_as_real_per_cm": ["21i"]}, {"point": "saddle 7", "what": "Between the two ends of its descents, Si2–N5 breaks.", "unstable_mode_per_cm": "98i", "that_mode_mostly_changes": ["Si2–N5"], "free_energy_at_25_C_kJ_per_mol": {"ωB97M-V": -18.9, "PBE0-D3(BJ)": -4.2, "r²SCAN-D4": -19.6, "LC-ωPBE-D3(BJ)": -7.0, "ωB97M-V in C-PCM": -13.5}, "energy_without_thermal_terms_by_ωB97M-V_kJ_per_mol": -87.0, "centre": "Si2", "centre's_charge": 1.92, "centre's_neighbours": [{"atoms": "Si2–N5", "group": "NH₂(Si), which leaves", "length_ang": 2.712, "bond_order": 0.12, "charge": -0.99, "hydrogen_bonds_accepted": 0}, {"atoms": "Si2–N1", "group": "NH₃", "length_ang": 1.927, "bond_order": 0.46, "charge": -0.77, "hydrogen_bonds_accepted": 0, "angle_from_the_leaving_atom": 87}, {"atoms": "Si2–O3", "group": "OH", "length_ang": 1.686, "bond_order": 0.67, "charge": -0.91, "hydrogen_bonds_accepted": 1, "angle_from_the_leaving_atom": 77}, {"atoms": "Si2–O4", "group": "OH", "length_ang": 1.68, "bond_order": 0.68, "charge": -0.94, "hydrogen_bonds_accepted": 0, "angle_from_the_leaving_atom": 176}, {"atoms": "Si2–F7", "group": "F", "length_ang": 1.673, "bond_order": 0.54, "charge": -0.61, "hydrogen_bonds_accepted": 0, "angle_from_the_leaving_atom": 75}, {"atoms": "Si2–F8", "group": "F", "length_ang": 1.683, "bond_order": 0.54, "charge": -0.63, "hydrogen_bonds_accepted": 0, "angle_from_the_leaving_atom": 83}]}, "the products' complex"]}, "a_third_path": {"mechanism": "associative: the centre takes a new group, and the bond breaks afterwards", "points": ["the reactants' complex", "saddle 1", "intermediate 1", {"point": "saddle 8", "what": "Between the two ends of its descents, H17 moves from O11 to N5 and H30 moves from O3 to O11.", "unstable_mode_per_cm": "982i", "that_mode_mostly_changes": ["O11–H17", "N5–H17"], "free_energy_at_25_C_kJ_per_mol": {"ωB97M-V": 30.4, "PBE0-D3(BJ)": 19.2, "r²SCAN-D4": 8.2, "LC-ωPBE-D3(BJ)": 25.5, "ωB97M-V in C-PCM": 29.5}, "energy_without_thermal_terms_by_ωB97M-V_kJ_per_mol": -44.6, "centre": "Si2", "centre's_charge": 1.86, "centre's_neighbours": [{"atoms": "Si2–N5", "group": "NH₂(Si), which leaves", "length_ang": 1.89, "bond_order": 0.55, "charge": -1.05, "hydrogen_bonds_accepted": 0}, {"atoms": "Si2–N1", "group": "NH₃", "length_ang": 1.972, "bond_order": 0.43, "charge": -0.76, "hydrogen_bonds_accepted": 0, "angle_from_the_leaving_atom": 175}, {"atoms": "Si2–O3", "group": "OH", "length_ang": 1.663, "bond_order": 0.72, "charge": -0.92, "hydrogen_bonds_accepted": 1, "angle_from_the_leaving_atom": 95}, {"atoms": "Si2–O4", "group": "OH", "length_ang": 1.645, "bond_order": 0.77, "charge": -0.95, "hydrogen_bonds_accepted": 0, "angle_from_the_leaving_atom": 96}, {"atoms": "Si2–F8", "group": "F", "length_ang": 1.653, "bond_order": 0.56, "charge": -0.6, "hydrogen_bonds_accepted": 0, "angle_from_the_leaving_atom": 91}], "other_changing_bonds": [{"atoms": "N5–H17", "length_ang": 1.244, "bond_order": 0.48}, {"atoms": "O11–H17", "length_ang": 1.277, "bond_order": 0.38}]}, "intermediate 3", "saddle 4", "the products' complex"]}, "net_reaction": {"about": "That bond's reaction with the neutral reagent, between separate molecules in the continuum with no explicit water, each at 1 mol/L but for water, which is pure. Against eight measured equilibria, ωB97M-V's net reactions are 28 kJ/mol (109%) too favourable for the four in which HF replaces a borate's OH, and 6 (47%) off on average for the rest. Against the NBS tables (Wagman et al., J. Phys. Chem. Ref. Data 11, Suppl. 2, 1982), ωB97M-V in SMD hydrates a lone HF 14 kJ/mol (43%) too weakly, and a water 4 kJ/mol (16%) too strongly, which by itself makes the side with HF too high.", "smiles": "F + N[Si](O)(O)N[SiH3] >> N[SiH3] + N[Si](O)(O)F", "free_energy_at_25_C_kJ_per_mol": {"ωB97M-V": -77.0, "PBE0-D3(BJ)": -72.2, "r²SCAN-D4": -81.1, "LC-ωPBE-D3(BJ)": -72.1, "CCSD(T)": -75.2, "ωB97M-V in C-PCM": -79.0}, "energy_without_thermal_terms_by_ωB97M-V_kJ_per_mol": -68.4}, "starts_in_the_search": 10420, "series": ["Si–NHSiH₃, with NH₂ or OH on the centre, in which what changes is the number of OH groups on the centre", "Si(NH₂)(OH)₂–NHSiH₃ with each etchant"], "structures_ang": {"the separate cluster": ["N 1.125 -1.254 0.279", "Si 0.935 0.319 -0.343", "O 1.594 0.679 -1.817", "O 1.819 1.352 0.594", "N -0.753 0.600 -0.397", "Si -1.995 -0.100 0.591", "H 2.022 -1.561 0.650", "H 0.606 -2.039 -0.111", "H 1.221 0.232 -2.591", "H 1.634 1.355 1.545", "H -1.071 1.319 -1.048", "H -1.664 -0.005 2.036", "H -2.218 -1.538 0.284", "H -3.253 0.641 0.328"], "the reactants' complex": ["N 0.139 0.011 1.271", "Si 1.674 0.190 0.288", "O 1.200 0.450 -1.227", "O 2.486 -1.189 0.535", "N 2.569 1.498 0.891", "Si 2.634 3.136 0.311", "F -1.222 -2.232 0.599", "F -1.093 1.057 -1.964", "N -1.754 -1.526 -1.927", "O -1.976 1.712 0.374", "O 1.071 -3.425 0.277", "O -3.356 -0.644 1.181", "H -0.375 -0.883 1.053", "H 0.330 0.006 2.280", "H 0.262 0.724 -1.525", "H 2.007 -2.061 0.413", "H 3.168 1.297 1.695", "H 1.311 3.513 -0.241", "H 2.980 4.020 1.450", "H 3.652 3.329 -0.756", "H -0.549 0.775 1.094", "H -2.741 -1.694 -2.147", "H -1.545 -1.860 -0.949", "H -1.176 -2.038 -2.600", "H -1.542 -0.493 -1.994", "H -2.113 2.665 0.480", "H -1.696 1.566 -0.572", "H 0.150 -3.058 0.381", "H 1.103 -3.790 -0.620", "H -2.624 -1.278 1.013", "H -2.975 0.223 0.932"], "saddle 1": ["N 2.930 0.476 -0.670", "Si 1.444 0.173 0.384", "O 2.030 0.629 1.838", "O 1.261 -1.433 0.279", "N 0.289 1.176 -0.356", "Si -1.075 2.057 0.267", "F 0.507 -2.236 -1.999", "F -0.461 0.164 2.185", "N -1.980 -1.547 -1.469", "O 2.002 -0.460 -3.163", "O -2.039 -1.674 1.325", "O -1.680 1.368 4.152", "H 0.444 1.337 -1.353", "H 3.217 1.462 -0.694", "H -1.784 2.290 3.876", "H 0.951 -1.808 -0.608", "H -2.909 -1.476 1.701", "H -0.758 2.817 1.497", "H -2.303 1.254 0.470", "H -1.392 3.047 -0.801", "H -0.995 -1.827 -1.750", "H -1.433 -0.958 1.676", "H -2.658 -2.200 -1.873", "H 3.745 -0.064 -0.354", "H -2.186 -0.605 -1.816", "H 1.425 -1.193 -2.807", "H 2.652 -0.896 -3.733", "H 1.295 0.578 2.485", "H 2.733 0.179 -1.659", "H -1.215 0.930 3.390", "H -2.058 -1.563 -0.421"], "intermediate 1": ["N 1.198 1.280 -0.938", "Si -0.202 1.177 0.462", "O 1.011 0.527 1.442", "O -1.100 0.109 -0.440", "N -0.445 2.885 0.327", "Si -1.543 3.842 1.258", "F -0.269 -1.479 -2.300", "F -1.348 1.109 1.742", "N -0.314 -3.168 -0.232", "O 2.111 -1.960 0.744", "O -2.558 -1.767 0.902", "O 2.266 -1.359 -1.955", "H 0.086 3.407 -0.367", "H 1.952 1.913 -0.653", "H 1.304 -1.458 -2.217", "H -0.726 -0.413 -1.206", "H -2.101 -0.995 0.482", "H -1.242 3.842 2.714", "H -2.965 3.441 1.097", "H -1.411 5.242 0.771", "H -0.335 -2.633 -1.141", "H -2.557 -1.572 1.851", "H 0.552 -2.882 0.270", "H 1.650 0.382 -1.167", "H -0.318 -4.179 -0.394", "H 1.759 -1.089 1.035", "H 2.340 -1.810 -0.200", "H 0.726 0.393 2.358", "H 0.831 1.645 -1.822", "H 2.795 -1.546 -2.743", "H -1.146 -2.884 0.321"], "saddle 2": ["N 2.072 -0.459 3.252", "Si 0.844 -0.596 1.721", "O 2.188 -0.676 0.758", "O 0.210 0.846 2.211", "N -0.389 -0.872 0.311", "Si -1.478 -2.261 0.288", "F -1.109 2.007 0.319", "F 0.343 -1.997 2.444", "N 0.887 2.126 -1.437", "O -1.196 0.030 -3.276", "O 1.049 -0.641 -1.727", "O -2.918 1.190 -1.367", "H 2.659 0.378 3.187", "H 1.572 -0.398 4.144", "H -0.938 -0.009 0.190", "H -0.366 1.327 1.555", "H 0.273 -0.859 -0.748", "H -2.360 -2.300 1.477", "H -0.673 -3.499 0.206", "H -2.325 -2.152 -0.925", "H 2.706 -1.261 3.322", "H 1.718 2.564 -1.027", "H 0.624 2.640 -2.283", "H 1.094 1.130 -1.681", "H 0.088 2.144 -0.739", "H -1.808 0.435 -2.621", "H -0.399 -0.218 -2.751", "H 1.313 -1.461 -2.169", "H -3.399 1.954 -1.717", "H 1.996 -0.678 -0.213", "H -2.277 1.563 -0.702"], "intermediate 2": ["N 1.791 0.975 3.364", "Si 0.760 0.201 1.929", "O 2.111 0.122 1.011", "O -0.248 1.491 1.965", "N -0.359 -0.733 0.591", "Si -1.831 -1.601 1.176", "F -1.527 1.639 -0.250", "F 0.456 -1.059 2.941", "N -0.123 -1.475 -2.793", "O 0.666 2.380 -1.606", "O 1.930 -0.162 -1.642", "O -2.618 0.412 -2.302", "H 2.204 1.872 3.088", "H 1.224 1.157 4.199", "H -0.672 -0.002 -0.073", "H -0.831 1.628 1.162", "H 0.226 -1.384 0.053", "H -2.469 -0.755 2.202", "H -1.399 -2.903 1.717", "H -2.728 -1.789 0.016", "H 2.567 0.373 3.659", "H 1.189 -0.702 -2.092", "H -0.335 -2.388 -2.383", "H -0.967 -0.898 -2.692", "H 0.017 -1.631 -3.794", "H 1.165 1.538 -1.655", "H -0.157 2.143 -1.116", "H 2.744 -0.343 -2.135", "H -2.602 1.036 -3.041", "H 2.051 -0.057 0.034", "H -2.236 0.915 -1.536"], "saddle 3": ["N 0.928 0.016 2.964", "Si -0.164 0.093 1.326", "O 1.011 -0.506 0.404", "O -0.422 1.683 1.645", "N -1.456 0.100 -0.185", "Si -2.417 -1.380 -0.499", "F -2.304 2.668 0.276", "F -1.178 -0.973 2.082", "N 3.397 -1.014 0.926", "O -0.491 0.703 -3.272", "O 1.108 -1.192 -2.147", "O -0.984 3.173 -1.955", "H 1.282 -0.925 3.162", "H 1.743 0.635 2.910", "H -2.075 0.931 -0.060", "H -1.147 2.156 1.126", "H -0.919 0.337 -1.030", "H -3.520 -1.425 0.480", "H -1.530 -2.553 -0.384", "H -2.958 -1.289 -1.875", "H 0.397 0.310 3.789", "H 3.893 -0.214 1.330", "H 3.870 -1.266 0.054", "H 3.495 -1.803 1.573", "H 2.196 -0.747 0.709", "H -1.308 0.262 -3.549", "H 0.089 -0.023 -2.924", "H 0.735 -2.084 -2.218", "H -0.821 2.295 -2.358", "H 1.045 -0.957 -1.175", "H -1.495 2.988 -1.124"], "intermediate 3": ["N 1.214 0.092 2.943", "Si 0.176 -0.630 1.439", "O 1.427 -0.769 0.469", "O -0.793 0.711 1.532", "N -1.117 -1.484 0.125", "Si -2.597 -2.273 0.756", "F -1.808 1.080 -0.849", "F -0.229 -1.868 2.459", "N 0.248 2.717 -1.246", "O -0.946 -0.043 -3.154", "O 1.345 -1.249 -2.105", "O 2.537 1.528 -0.136", "H 0.647 0.296 3.772", "H 1.952 -0.555 3.237", "H -1.378 -0.713 -0.513", "H -1.291 0.920 0.700", "H -0.575 -2.145 -0.441", "H -3.155 -1.416 1.821", "H -2.224 -3.607 1.265", "H -3.574 -2.405 -0.350", "H 1.678 0.966 2.679", "H 0.085 3.617 -0.783", "H 0.367 2.883 -2.250", "H 1.124 2.282 -0.859", "H -0.583 2.079 -1.088", "H -0.125 -0.466 -2.812", "H -1.334 0.389 -2.360", "H 1.376 -1.067 -1.111", "H 2.167 0.620 0.106", "H 2.153 -0.849 -2.459", "H 3.234 1.358 -0.787"], "saddle 4": ["N 1.390 0.020 2.917", "Si 0.382 -0.636 1.437", "O 1.501 -0.692 0.334", "O -0.749 0.532 1.559", "N -1.178 -1.649 -0.155", "Si -2.463 -2.611 0.547", "F -1.823 1.191 -0.663", "F 0.017 -1.997 2.257", "N 0.065 3.055 -0.776", "O -0.807 0.453 -3.050", "O 1.393 -1.092 -2.261", "O 2.475 1.684 -0.330", "H 0.834 0.118 3.775", "H 2.181 -0.592 3.144", "H -1.505 -0.807 -0.642", "H -1.239 0.783 0.720", "H -0.581 -2.166 -0.804", "H -3.049 -1.861 1.681", "H -1.884 -3.892 1.011", "H -3.551 -2.909 -0.423", "H 1.785 0.946 2.717", "H -0.063 3.759 -0.042", "H 0.061 3.527 -1.686", "H 0.987 2.569 -0.638", "H -0.722 2.347 -0.737", "H -0.041 -0.107 -2.789", "H -1.216 0.719 -2.196", "H 1.247 -2.036 -2.420", "H 2.152 0.765 -0.086", "H 1.406 -0.990 -1.261", "H 2.996 1.566 -1.139"], "the products' complex": ["N -0.660 -1.055 -2.199", "Si -0.700 -1.849 -0.398", "O -1.928 -0.776 -0.052", "O -1.023 -3.288 -1.190", "N 1.924 1.446 -0.771", "Si 2.156 2.127 -2.349", "F -0.764 -2.596 1.140", "F -0.303 0.768 2.983", "N -0.633 1.799 0.565", "O 0.869 -1.333 -0.217", "O 1.677 -0.765 2.328", "O -2.558 -0.463 2.608", "H -1.528 -1.228 -2.714", "H -0.533 -0.040 -2.168", "H -2.230 -0.766 0.890", "H -1.127 -4.044 -0.594", "H 1.712 0.441 -0.722", "H 0.961 1.786 -3.161", "H 3.360 1.638 -3.078", "H 2.274 3.600 -2.210", "H 0.102 -1.432 -2.770", "H 2.633 1.667 -0.069", "H -1.079 2.719 0.530", "H -1.241 1.090 0.122", "H 0.287 1.819 0.058", "H -0.478 1.492 1.567", "H 1.706 -1.506 2.951", "H 1.183 -1.266 0.720", "H 0.914 -0.193 2.633", "H -1.709 0.021 2.821", "H -3.263 0.186 2.748"], "saddle 5": ["N -0.991 -0.279 -1.215", "Si 0.603 -0.340 -0.079", "O 1.252 -1.562 -1.045", "O -0.337 -1.210 1.061", "N 1.871 0.076 1.068", "Si 3.085 1.280 0.922", "F 0.974 1.080 -0.937", "F -1.093 1.362 1.125", "N -0.210 3.525 0.096", "O -0.270 -3.588 -2.097", "O -3.588 0.555 1.118", "O -1.887 -3.346 0.223", "H 1.880 -0.465 1.930", "H -0.779 -0.046 -2.188", "H -1.403 -3.547 -0.607", "H -0.823 -0.577 1.615", "H -2.647 0.872 1.137", "H 3.867 1.177 -0.341", "H 2.573 2.679 0.981", "H 4.033 1.123 2.059", "H 2.138 -1.842 -0.771", "H -3.521 -0.388 0.907", "H -0.755 4.346 0.380", "H -1.513 -1.159 -1.209", "H -0.604 2.621 0.544", "H 0.260 -4.398 -2.134", "H -0.234 3.442 -0.925", "H 0.343 -2.895 -1.750", "H -1.620 0.445 -0.855", "H -1.371 -2.595 0.600", "H 0.766 3.653 0.386"], "intermediate 4": ["N -2.418 0.650 -1.282", "Si -1.491 -0.687 -0.082", "O -0.889 -1.928 1.013", "O -1.055 0.694 0.969", "N 0.047 -0.508 -0.982", "Si 0.599 -1.470 -2.273", "F -3.044 -0.766 0.697", "F -2.035 -1.867 -1.230", "N 1.479 0.339 2.046", "O 2.574 2.078 0.047", "O -0.022 2.942 -0.078", "O 1.624 -2.473 1.566", "H 0.646 0.275 -0.733", "H -3.020 0.181 -1.963", "H 2.077 -2.729 0.749", "H -1.740 0.879 1.626", "H -0.460 2.124 0.288", "H 1.973 -1.018 -2.643", "H 0.694 -2.924 -1.952", "H -0.216 -1.390 -3.523", "H -1.565 -2.255 1.621", "H -0.371 3.032 -0.978", "H 1.721 -0.666 1.921", "H -3.005 1.307 -0.763", "H 1.618 0.617 3.021", "H 1.673 2.476 -0.062", "H 0.474 0.472 1.762", "H 3.148 2.814 0.305", "H -1.739 1.200 -1.813", "H 0.665 -2.332 1.306", "H 2.059 0.934 1.419"], "saddle 6": ["N -1.388 -0.680 -1.549", "Si -0.104 -0.074 -0.161", "O 0.725 -1.605 -0.315", "O -1.105 -0.754 1.090", "N 1.135 0.662 1.034", "Si 2.541 1.528 0.450", "F 0.809 0.573 -1.516", "F -0.998 1.399 -0.149", "N -0.234 2.216 2.632", "O -0.388 -3.950 -1.031", "O -0.103 2.715 -2.945", "O -2.395 -3.159 0.797", "H 1.428 -0.076 1.682", "H -0.915 -0.941 -2.418", "H -1.786 -3.592 0.162", "H -1.753 -0.119 1.425", "H 0.463 2.726 -3.731", "H 3.421 0.728 -0.438", "H 2.114 2.763 -0.244", "H 3.354 1.924 1.633", "H 1.520 -1.533 -0.861", "H 0.225 1.958 -2.416", "H -1.118 1.760 2.874", "H -1.921 -1.497 -1.241", "H 0.427 1.491 1.872", "H 0.193 -4.652 -0.704", "H -0.454 3.104 2.172", "H 0.059 -3.098 -0.770", "H -2.067 0.048 -1.786", "H -1.957 -2.286 0.953", "H 0.271 2.418 3.499"], "intermediate 5": ["N -2.023 1.266 -0.449", "Si -0.269 0.932 0.319", "O -0.492 -0.774 0.226", "O 0.525 0.960 -1.229", "N 1.454 0.701 1.264", "Si 2.349 2.179 1.777", "F -0.053 2.639 0.446", "F -1.024 0.972 1.849", "N 1.402 -2.281 -1.059", "O -2.339 -1.945 -1.380", "O -0.786 -0.405 -3.254", "O -0.663 -2.123 2.568", "H 1.269 0.105 2.080", "H -2.744 0.682 -0.016", "H -0.862 -1.465 3.249", "H 0.799 1.846 -1.502", "H -0.270 0.088 -2.573", "H 1.515 2.929 2.732", "H 3.585 1.715 2.451", "H 2.703 2.950 0.572", "H 0.229 -1.285 -0.257", "H -1.384 -0.970 -2.722", "H 2.054 0.129 0.658", "H -2.051 1.074 -1.455", "H 1.198 -2.302 -2.061", "H -1.748 -1.514 -0.708", "H 2.357 -1.927 -0.963", "H -3.216 -1.564 -1.224", "H -2.314 2.239 -0.322", "H -0.620 -1.598 1.725", "H 1.417 -3.253 -0.741"], "saddle 7": ["N 1.156 0.391 -2.145", "Si -0.758 0.477 -1.941", "O -0.487 1.450 -0.591", "O -0.882 1.512 -3.259", "N -0.460 -1.321 0.067", "Si -0.360 -2.982 -0.430", "F -0.774 -1.021 -2.686", "F -2.396 0.301 -1.595", "N -0.511 0.146 3.219", "O 2.629 -0.666 0.273", "O -2.224 1.431 1.513", "O 1.753 1.859 0.866", "H -1.289 -1.065 0.603", "H 1.424 -0.033 -3.037", "H 1.468 2.044 1.774", "H -1.786 1.769 -3.487", "H -1.610 0.988 2.183", "H -0.151 -3.935 0.700", "H 0.788 -3.141 -1.352", "H -1.628 -3.356 -1.097", "H 0.360 -0.964 0.558", "H -2.412 2.308 1.879", "H -0.743 -0.847 3.290", "H 1.625 -0.147 -1.398", "H -0.477 0.508 4.176", "H 2.429 0.247 0.595", "H 3.589 -0.689 0.152", "H -1.202 1.470 0.091", "H 1.572 1.327 -2.121", "H 0.913 1.743 0.348", "H 0.442 0.198 2.851"], "saddle 8": ["N 1.681 -0.345 2.879", "Si 0.201 -0.441 1.579", "O 1.324 -0.995 0.484", "O -0.029 1.164 1.855", "N -1.272 -0.647 0.412", "Si -2.732 -1.494 0.926", "F -1.548 2.185 0.096", "F -0.445 -1.554 2.615", "N 0.281 2.157 -1.801", "O -0.452 0.037 -3.570", "O -0.151 -1.664 -1.589", "O 2.732 1.138 -0.630", "H 2.414 0.300 2.568", "H 1.370 -0.013 3.796", "H -1.536 0.298 0.079", "H -0.662 1.634 1.228", "H -0.826 -1.193 -0.613", "H -3.262 -0.966 2.205", "H -2.436 -2.938 1.053", "H -3.759 -1.301 -0.127", "H 2.129 -1.253 3.027", "H 1.187 1.880 -1.371", "H 0.386 3.068 -2.256", "H 0.016 1.441 -2.513", "H -0.471 2.210 -1.051", "H -0.331 -0.679 -2.871", "H 0.225 -0.142 -4.240", "H -0.385 -2.597 -1.704", "H 2.328 0.361 -0.179", "H 0.933 -1.335 -0.373", "H 3.091 1.684 0.086"]}, "run_times": ["search by a learned potential (OrbMol-v2) plus a model of solvation (31 atoms): 905 s on 32 vCPUs (AMD EPYC).", "convergence of saddles, with the descents to their ends, by B3LYP-D4 in C-PCM water, in PySCF, 8 runs (31 atoms): 671 to 1,034 s each on 8 vCPUs (AMD EPYC, Intel Xeon).", "relaxation of the lowest candidates by B3LYP-D4 in C-PCM water, in PySCF, 8 runs (31 atoms): 60 to 662 s each on 8 vCPUs (AMD EPYC, Intel Xeon).", "vibrations by B3LYP-D4 in C-PCM water, in PySCF, 15 runs (31 atoms): 621 to 1,154 s each on 32 vCPUs (AMD EPYC, Intel Xeon).", "def2-TZVPD single points in PySCF, in four functionals in SMD water, and in ωB97M-V also in C-PCM and a vacuum, 15 runs (31 atoms): 522 to 922 s each on 8 vCPUs (AMD EPYC, Intel Xeon).", "search by a learned potential (OrbMol-v2) plus a model of solvation, 2 runs (14 to 17 atoms): 58 to 483 s each on 16 vCPUs (AMD EPYC).", "relaxation of the lowest candidates by B3LYP-D4 in C-PCM water, in PySCF, 5 runs (2 to 17 atoms): 12 to 165 s each on 4 vCPUs (AMD EPYC).", "vibrations by B3LYP-D4 in C-PCM water, in PySCF, 2 runs (14 to 17 atoms): 113 to 161 s each on 16 vCPUs (AMD EPYC).", "search by a learned potential (OrbMol-v2) plus a model of solvation, 3 runs (2 to 9 atoms): 11 to 216 s each on 4 vCPUs (AMD EPYC).", "vibrations by B3LYP-D4 in C-PCM water, in PySCF, 3 runs (2 to 9 atoms): 7 to 91 s each on 4 vCPUs (AMD EPYC).", "def2-TZVPD single points in PySCF, in four functionals in SMD water, and in ωB97M-V also in C-PCM and a vacuum, 5 runs (2 to 17 atoms): 11 to 171 s each on 4 vCPUs (AMD EPYC)."]}